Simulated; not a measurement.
{"film": "amorphous In–Ga–Zn oxide (In:Ga:Zn = 2:1:3)", "defect": "an added water molecule", "series": "Water molecules in amorphous In–Ga–Zn oxide (In:Ga:Zn = 2:1:3), from site to site", "method": "Plane-wave PAW DFT in our DFT code, at the one k-point (¼, ¼, ¼) and at the film's own fixed lattice. r²SCAN found the structures, with the middle of a smooth cutoff at 330 eV in the searches and then at 540 eV. HSE06, DD-PBE0 and HISS are single points at those structures, at 510 eV. DD-PBE0 has 1/ε∞ = 0.26 of exact exchange, by the film's calculated ε∞, and HISS is a double range-separated hybrid. An even number of electrons was relaxed without spin, and then tested for a lower magnetic state in r²SCAN, but not in the hybrids. \"HSE06, relaxed\" is no single point, but has each structure converged again in HSE06. At each charge DFT relaxed starting structures about the site. Where a first round of those gave a form of the wanted sort, with an even number of electrons, a learned potential proposed more. The lowest form of that sort was taken, which needn't be the lowest in the cell. Where hops were searched, it then settled, step by step, into any lower minimum that it reaches with its charge kept, either over less than 0.2 eV or, if that minimum is no hop away, by a way no higher than its lowest hop. The film wasn't annealed about it. Only the neutral molecule was searched, whole or split into two hydroxyls. For those, each H in turn was also tried on every O within 6 Å of the chosen one, so they needn't be neighbours. The first starts lay within about 3.5 Å of the chosen O, and were followed wherever they relaxed to. No dispersion correction was added, which would lower a molecule's energy in the film. Its turning and rattling are treated as harmonic vibrations, which is crude in a wide void. A formation energy counts from the free molecule at rest. The edges are from a 2×2×2 mesh through Γ. Electrons that spread over more than a quarter of the atoms are the band's, and give no value. Atoms' charges and spins, lengths and harmonic wavenumbers are r²SCAN's, the last with all but the defect's own atoms held. A free energy adds the ideal gases, those atoms' modes and an O₂'s spin states, less the chosen O's three modes for each O of the film that those atoms include or replace, and no other change in the film's vibrations or edges. To see whether the glass itself had relaxed, each of r²SCAN's forms was undone and relaxed, which can miss a gain. A form one hop away wasn't, and may include one. It's the end of a hop that was recorded, and others may end lower. In, Ga and Zn count as bonded to O, F or N within 2.65, 2.35 and 2.5 Å, and to Cl within 0.35 more. Two anions are bonded within 2.1 Å, or 2.3 with Cl. A metal's count of O leaves out an added O₂. Its bond to O is broken or made if it passes that length by 0.15 Å on both sides. Coordinates are in Å from the middle of the defect's anions, or from the O that has most of a lone hole, as are a form's distances to the chosen site and to other forms. The film's change leaves out any atom that is added or taken out, with its bonds.", "film's_making": "The film is modelled by 7 cubic, periodic and stoichiometric cells of 162 atoms, with no surface and no hydrogen of their own. A learned potential cooled each from a melt, at 10 K/ps from 1,900 to 700 K, at no pressure. 3 more of this film's cells were dropped for beginning to crystallise. r²SCAN relaxed the cells to zero pressure, though a cube keeps a shear stress of about 1 GPa, and aged them: it put a vacancy (neutral, and +2) or a proton at each O, or a hydride beside each metal atom, relaxed, undid that and relaxed again, and kept any form that was over 0.04 eV lower with no O–O or metal–metal bond. A wider search can still find lower ones. A sputtered or ALD film isn't made so, and its structure may differ.", "known_errors": "At 30 sites of ten such defects in three compositions, r²SCAN's search was repeated with up to twice the starts and other random shakes. Of their 55 forms, 51 kept their energy within 0.05 eV. The other four differed by 0.3 to 0.5 eV (20 to 35% of r²SCAN's mean gap), two each way, so a search can miss a lower form. In cells four times as large, relaxed again in r²SCAN at the lower cutoff and with no new search, 55 formation energies moved by 0.13 eV, and 39 levels by 0.12 (root mean squares; both about 9% of that gap). Those of charged added O, of two holes and of two trapped electrons moved by up to 0.5. At the same structures, 16 r²SCAN levels differed in VASP by 0.04 eV, and 47 formation energies by 0.08 (root mean squares; 3 and 6% of that gap).", "lab_check": "No energy or level of this defect in an amorphous film was compared with a measurement, so those and their trends with composition are unchecked. In crystals, the enthalpies of making Zn(OH)₂, GaOOH and In(OH)₃ from their metals' oxides and water vapour were compared with measured ones, at 298 K and with r²SCAN's harmonic modes. HSE06's were 20% off (0.14 eV for each H₂O; a root mean square), within our bar of 0.2 eV, DD-PBE0's 19%, HISS's 18% and r²SCAN's 6%. HSE06's changes between metals were off by 97% of the measured changes (0.2 eV), which misses our bar of 50%, mostly as it binds GaOOH's water too weakly. The other hybrids' were about as far off, and r²SCAN's by 25%.", "cell": {"atoms": "In24 Ga12 Zn36 O90", "side_Å": 12.71, "film's_density_g/cm³": 6.06}, "site": "cell 5, site 91, an O that was chosen beside its cell's widest void", "cell's_gap_eV": {"r²SCAN": 1.19, "HSE06": 2.26, "DD-PBE0": 3.05, "HISS": 3.2, "HSE06, relaxed": 2.31}, "charges": [{"charge": "0", "starting_structures": "173", "it_is": "two hydroxyls", "its_anions": [{"atom": "O", "its_metals_(and_how_many_O_each_has)": "Ga at 2.02 Å (5 O), In at 2.12 Å (5 O)", "Bader_charge_e": -1.32}, {"atom": "O", "its_metals_(and_how_many_O_each_has)": "Ga at 1.89 Å (5 O), Zn at 2.06 Å (5 O), In at 2.43 Å (6 O)", "Bader_charge_e": -1.33}], "hydrogen": [{"nearest_O_Å": 0.998, "next_O_Å": 1.54, "between_those_O_Å": 2.51, "nearest_O's_metals": "Ga at 1.89 Å (5 O), Zn at 2.06 Å (5 O), In at 2.43 Å (6 O)", "other_H_Å": 7.012, "Bader_charge_e": 0.63}, {"nearest_O_Å": 1.028, "next_O_Å": 1.51, "between_those_O_Å": 2.49, "nearest_O's_metals": "Ga at 2.02 Å (5 O), In at 2.12 Å (5 O)", "other_H_Å": 7.012, "Bader_charge_e": 0.63}], "from_the_chosen_site_Å": 6.76, "film's_change": {"furthest_move": "O by 1.04 Å", "move_over_0.5_Å": "3 O and 3 Zn", "bonds_broken": "4 Zn–O", "bonds_made": "2 In–O and 2 Zn–O"}, "its_own_atoms'_wavenumbers_cm⁻¹": [2992, 2516, 1279, 1226, 1109, 985, 573, 491, 381, 381, 280, 279], "formation_energy_eV": {"r²SCAN": -1.07, "HSE06": -0.86, "DD-PBE0": -0.89, "HISS": -1.16, "HSE06, relaxed": -0.84}, "to_add_for_a_free_energy_eV": {"against": "0.01 bar of H₂O"}, "lowest_form_of_the_other_sort": {"it_is": "a whole molecule", "its_anions": [{"atom": "O", "its_metals_(and_how_many_O_each_has)": "Zn at 2.00 Å (4 O)", "Bader_charge_e": -1.26}], "hydrogen": [{"nearest_O_Å": 1.017, "next_O_Å": 1.51, "between_those_O_Å": 2.52, "nearest_O's_metals": "Zn at 2.00 Å (4 O)", "other_H_Å": 1.562, "Bader_charge_e": 0.63}, {"nearest_O_Å": 0.978, "next_O_Å": 2.04, "between_those_O_Å": 2.9, "nearest_O's_metals": "Zn at 2.00 Å (4 O)", "other_H_Å": 1.562, "Bader_charge_e": 0.61}], "from_the_chosen_site_Å": 2.92, "film's_change": {"furthest_move": "Zn by 1.05 Å", "move_over_0.5_Å": "1 Zn", "bonds_broken": "1 Zn–O", "bonds_made": "1 Zn–O"}, "atoms_within_3.5_Å_xyz": "O 0.00 0.00 0.00; H -0.10 0.90 -0.36; H -0.71 -0.53 -0.50; Zn -0.34 0.04 1.97; O -1.69 -1.15 -1.46; O 1.67 0.19 2.32; O -0.95 1.80 2.06; O -0.87 2.04 -1.87; Ga -1.34 0.38 -2.59; O 0.62 0.08 -2.91; Zn 2.44 1.40 1.00; O 2.86 -0.81 -0.47; O 1.88 2.29 -0.67; O 0.87 -2.87 0.53; In 2.39 -1.67 1.43; O -0.68 -1.66 2.79; In 2.06 -1.35 -2.31; In -0.77 -3.20 -0.95", "its_own_atoms'_wavenumbers_cm⁻¹": [3504, 2684, 1711, 1002, 844, 632, 445, 246, 174], "formation_energy_eV": {"r²SCAN": -0.64, "HSE06": -0.32, "DD-PBE0": -0.34, "HISS": -0.42, "HSE06, relaxed": -0.31}, "to_add_for_a_free_energy_eV": {"against": "0.01 bar of H₂O", "100 °C": 0.84}}}], "two_hydroxyls_over_the_whole_molecule_eV": {"r²SCAN": -0.44, "HSE06": -0.54, "DD-PBE0": -0.55, "HISS": -0.74, "HSE06, relaxed": -0.53}, "note_on_the_runs": "A run of rough relaxations has up to four, with the time of all and the steps of the longest.", "run_times": ["rough r²SCAN relaxations of a search, in our DFT code, 47 runs (162 to 165 atoms): 98 to 1,889 s each on 4 vCPUs (AMD EPYC, Intel Xeon).", "relaxations with a learned potential, and not DFT (165 atoms): 7 s on one shared H100.", "r²SCAN relaxation and single point, in our DFT code, 5 runs (162 to 165 atoms): 170 to 1,463 s each on 8 vCPUs (AMD EPYC, Intel Xeon).", "single points in HSE06, DD-PBE0, HISS, with the search for lower states, in our DFT code, 2 runs (165 atoms): 40 to 85 s each on one H100.", "HSE06 relaxation and single point, in our DFT code, 2 runs (165 atoms): 26 to 29 s each on one H100.", "r²SCAN force constants by finite differences, in our DFT code, 3 runs (162 to 165 atoms): 269 to 2,009 s each on 8 vCPUs (Intel Xeon).", "the molecule H₂O in each method, with its modes, in our DFT code (3 atoms): 463 s on 8 vCPUs (Intel Xeon).", "rough r²SCAN relaxations of a search, in our DFT code (162 atoms): 36 s on 8 vCPUs (AMD EPYC).", "single points in HSE06, DD-PBE0, HISS, with the search for lower states, in our DFT code (162 atoms): 1,589 s on 16 vCPUs (Intel Xeon).", "HSE06 relaxation and single point, in our DFT code (162 atoms): 527 s on 16 vCPUs (Intel Xeon).", "single points in r²SCAN, HSE06, DD-PBE0, HISS, with the search for lower states, in our DFT code (162 atoms): 7,338 s on 32 vCPUs (Intel Xeon).", "single points in HSE06, with the search for lower states, in our DFT code (162 atoms): 39 s on one H100."]}